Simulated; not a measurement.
{"material": "amorphous Ga₀.₉Be₀.₁O₁.₀₅N₀.₂₆ on GaN", "family": "amorphous insulators on GaN and silicon carbide", "design": {"channel": "GaN", "host": "Ga", "guest": "Be", "share": 0.1, "nitrogen": 0.2}, "what": "one periodic stack of amorphous Ga₀.₉Be₀.₁O₁.₀₅N₀.₂₆ and GaN(0001), with two interfaces", "formula": "Be6Ga173H18N137O69", "method": "Quenched from the melt with the learned potential PET-MAD, and partly relaxed in r²SCAN with the channel's inner planes held. The barriers use this stack's line-up, HSE06 edges for the channel, and dielectric-dependent PBE0 edges for the vibrating glass. The channel is two mirrored halves, whose backs are capped with hydrogen and face each other across a gap.", "check_against_measurements": {"summary": "Barriers for holes were compared with 18 photoemission values from three groups, mostly of simple oxides on GaN. A change of insulator within one group's values was 0.63 eV off, against 1.03 eV for predicting no change, but among the metal oxides alone it was hardly better than predicting no change. Barriers for electrons failed the same check (1.6 eV off, no better than no change), and oxynitrides, the interface's own dipole and the other properties are unchecked.", "properties": {"barrier for holes": {"bar": "missed, with an error in a change of 0.63 eV, where 0.5 was allowed and predicting no change gives 1.03", "least_change_taken_as_resolved": "0.65 eV"}}, "failed": {"barrier for electrons": "an error in a change of 1.63 eV, against a bar of 0.50 and 1.60 for predicting no change"}}, "known_limit": "Against 12 measured cases on GaN and SiC, ten of this method's conduction edges were within about 0.8 eV, as often high as low. MgO's was about 3 eV too low, and that of an oxide of Al and Ti 1.5 eV too high. So a change in the barrier for electrons between insulators was no better than predicting none.", "caveats": ["By our own rule, a cell is partly crystallised if its cations' strongest Bragg peak is over half a perfect crystal's. Glassy ones have 0.15 to 0.4 of it, and some lie between.", "The hybrid's gaps of these glasses can miss those of real films by about 2 eV either way. Silica's is 9.9 eV against a measured 8.9 (Afanas'ev and Stesmans, 2000), and MgO's barriers on GaN are 2.3 eV for holes and 0.1 for electrons, against a measured 1.2 and 2.8 (Supardan and colleagues, 2019)."], "against_photoemission": "This very pair wasn't compared. In the check's Ga₂O₃ on GaN, the insulator's conduction edge over the channel's valence edge is 0.38 eV below one group's measured value, and the barrier for holes is within 0.1 eV of one group's measured value. Nitrogen moves the valence edge, and this design may miss by another amount.", "quench_ps": 14.4, "partly_crystallised": false, "strongest_bragg_peak_of_the_cations": 0.19, "barriers_ev": {"electrons": 0.784, "holes": 0.1}, "r2scan_gap_at_one_k_point_ev": 1.069, "largest_force_left_ev_angstrom": 0.069, "structure_from_learned_potential": {"lattice_angstrom": [[9.567, 5.524, 0.0], [-9.567, 5.524, 0.0], [0.0, 0.0, 47.994]], "sites_fractional": [["Ga", 0.0023, 0.4967, 0.5851], ["Ga", 0.1637, 0.8254, 0.5847], ["Ga", 0.002, 0.9991, 0.5827], ["Ga", 0.1696, 0.3314, 0.583], ["Ga", 0.3303, 0.6654, 0.5831], ["Ga", 0.3353, 0.1689, 0.5835], ["Ga", 0.4987, 0.5003, 0.5854], ["Ga", 0.6616, 0.8336, 0.5848], ["Ga", 0.4964, 0.0023, 0.5865], ["Ga", 0.668, 0.3374, 0.5847], ["Ga", 0.8319, 0.6685, 0.5844], ["Ga", 0.8352, 0.168, 0.5837], ["N", 0.164, 0.6618, 0.5701], ["N", 0.3302, 0.9982, 0.5721], ["N", 0.1677, 0.1636, 0.5702], ["N", 0.334, 0.5, 0.5706], ["N", 0.4975, 0.8373, 0.5716], ["N", 0.5019, 0.3358, 0.5707], ["N", 0.6644, 0.668, 0.5712], ["N", 0.832, 0.9982, 0.5714], ["N", 0.6655, 0.1678, 0.5723], ["N", 0.836, 0.502, 0.5724], ["N", 0.9999, 0.8303, 0.5711], ["N", 0.0014, 0.3307, 0.5707], ["Ga", 0.1661, 0.6658, 0.5301], ["Ga", 0.3331, 0.9995, 0.5309], ["Ga", 0.167, 0.1663, 0.5298], ["Ga", 0.3339, 0.5001, 0.5302], ["Ga", 0.4999, 0.8343, 0.5307], ["Ga", 0.5005, 0.3342, 0.5304], ["Ga", 0.666, 0.6667, 0.5307], ["Ga", 0.8328, 0.9995, 0.5305], ["Ga", 0.666, 0.1666, 0.531], ["Ga", 0.834, 0.5003, 0.531], ["Ga", 0.0002, 0.8325, 0.5304], ["Ga", 0.0003, 0.3333, 0.5302], ["N", 0.0, 0.5, 0.5172], ["N", 0.1667, 0.8333, 0.5172], ["N", 0.0, 0.0, 0.5172], ["N", 0.1667, 0.3333, 0.5172], ["N", 0.3333, 0.6667, 0.5172], ["N", 0.3333, 0.1667, 0.5172], ["N", 0.5, 0.5, 0.5172], ["N", 0.6667, 0.8333, 0.5172], ["N", 0.5, 0.0, 0.5172], ["N", 0.6667, 0.3333, 0.5172], ["N", 0.8333, 0.6667, 0.5172], ["N", 0.8333, 0.1667, 0.5172], ["Ga", 0.0, 0.5, 0.4764], ["Ga", 0.1667, 0.8333, 0.4764], ["Ga", 0.0, 0.0, 0.4764], ["Ga", 0.1667, 0.3333, 0.4764], ["Ga", 0.3333, 0.6667, 0.4764], ["Ga", 0.3333, 0.1667, 0.4764], ["Ga", 0.5, 0.5, 0.4764], ["Ga", 0.6667, 0.8333, 0.4764], ["Ga", 0.5, 0.0, 0.4764], ["Ga", 0.6667, 0.3333, 0.4764], ["Ga", 0.8333, 0.6667, 0.4764], ["Ga", 0.8333, 0.1667, 0.4764], ["N", 0.1667, 0.6667, 0.463], ["N", 0.3333, 1.0, 0.463], ["N", 0.1667, 0.1667, 0.463], ["N", 0.3333, 0.5, 0.463], ["N", 0.5, 0.8333, 0.463], ["N", 0.5, 0.3333, 0.463], ["N", 0.6667, 0.6667, 0.463], ["N", 0.8333, 1.0, 0.463], ["N", 0.6667, 0.1667, 0.463], ["N", 0.8333, 0.5, 0.463], ["N", 0.0, 0.8333, 0.463], ["N", 1.0, 0.3333, 0.463], ["Ga", 0.1667, 0.6667, 0.4223], ["Ga", 0.3333, 1.0, 0.4223], ["Ga", 0.1667, 0.1667, 0.4223], ["Ga", 0.3333, 0.5, 0.4223], ["Ga", 0.5, 0.8333, 0.4223], ["Ga", 0.5, 0.3333, 0.4223], ["Ga", 0.6667, 0.6667, 0.4223], ["Ga", 0.8333, 1.0, 0.4223], ["Ga", 0.6667, 0.1667, 0.4223], ["Ga", 0.8333, 0.5, 0.4223], ["Ga", 0.0, 0.8333, 0.4223], ["Ga", 1.0, 0.3333, 0.4223], ["N", 0.0, 0.5, 0.4089], ["N", 0.1667, 0.8333, 0.4089], ["N", 0.0, 0.0, 0.4089], ["N", 0.1667, 0.3333, 0.4089], ["N", 0.3333, 0.6667, 0.4089], ["N", 0.3333, 0.1667, 0.4089], ["N", 0.5, 0.5, 0.4089], ["N", 0.6667, 0.8333, 0.4089], ["N", 0.5, 0.0, 0.4089], ["N", 0.6667, 0.3333, 0.4089], ["N", 0.8333, 0.6667, 0.4089], ["N", 0.8333, 0.1667, 0.4089], ["Ga", 0.0, 0.5, 0.3681], ["Ga", 0.1667, 0.8333, 0.3681], ["Ga", 0.0, 0.0, 0.3681], ["Ga", 0.1667, 0.3333, 0.3681], ["Ga", 0.3333, 0.6667, 0.3681], ["Ga", 0.3333, 0.1667, 0.3681], ["Ga", 0.5, 0.5, 0.3681], ["Ga", 0.6667, 0.8333, 0.3681], ["Ga", 0.5, 0.0, 0.3681], ["Ga", 0.6667, 0.3333, 0.3681], ["Ga", 0.8333, 0.6667, 0.3681], ["Ga", 0.8333, 0.1667, 0.3681], ["N", 0.1667, 0.6667, 0.3548], ["N", 0.3333, 1.0, 0.3548], ["N", 0.1667, 0.1667, 0.3548], ["N", 0.3333, 0.5, 0.3548], ["N", 0.5, 0.8333, 0.3548], ["N", 0.5, 0.3333, 0.3548], ["N", 0.6667, 0.6667, 0.3548], ["N", 0.8333, 1.0, 0.3548], ["N", 0.6667, 0.1667, 0.3548], ["N", 0.8333, 0.5, 0.3548], ["N", 0.0, 0.8333, 0.3548], ["N", 1.0, 0.3333, 0.3548], ["H", 0.3333, 1.0, 0.3336], ["H", 0.1667, 0.1667, 0.3336], ["H", 0.3333, 0.5, 0.3336], ["H", 0.5, 0.8333, 0.3336], ["H", 0.6667, 0.6667, 0.3336], ["H", 0.6667, 0.1667, 0.3336], ["H", 0.8333, 0.5, 0.3336], ["H", 0.0, 0.8333, 0.3336], ["H", 1.0, 0.3333, 0.3336], ["Ga", 0.0026, 0.5077, 0.9967], ["Ga", 0.1788, 0.8359, 1.0], ["Ga", 0.0058, 0.9961, 0.0028], ["Ga", 0.1702, 0.3333, 0.0021], ["Ga", 0.3357, 0.66, 0.9998], ["Ga", 0.3336, 0.165, 0.0022], ["Ga", 0.5037, 0.4999, 0.0041], ["Ga", 0.6721, 0.8379, 0.0026], ["Ga", 0.5063, 0.9998, 0.9983], ["Ga", 0.6622, 0.3277, 0.9959], ["Ga", 0.8366, 0.6643, 0.0017], ["Ga", 0.8419, 0.1684, 0.0002], ["N", 0.1703, 0.6648, 0.0126], ["N", 0.3425, 0.0008, 0.0141], ["N", 0.1686, 0.1674, 0.0152], ["N", 0.3346, 0.4979, 0.015], ["N", 0.4996, 0.831, 0.0126], ["N", 0.503, 0.3319, 0.0138], ["N", 0.6727, 0.6703, 0.0146], ["N", 0.8402, 0.0023, 0.0145], ["N", 0.6726, 0.1666, 0.0119], ["N", 0.8315, 0.4929, 0.0116], ["N", 0.0068, 0.8285, 0.0136], ["N", 0.004, 0.3406, 0.0117], ["Ga", 0.1665, 0.6659, 0.0535], ["Ga", 0.3348, 0.9996, 0.0543], ["Ga", 0.1674, 0.1671, 0.0551], ["Ga", 0.3331, 0.5001, 0.0551], ["Ga", 0.4991, 0.8334, 0.0539], ["Ga", 0.5012, 0.3325, 0.0543], ["Ga", 0.668, 0.6676, 0.055], ["Ga", 0.8344, 0.0009, 0.0548], ["Ga", 0.6671, 0.167, 0.0531], ["Ga", 0.8328, 0.4975, 0.0531], ["Ga", 0.0012, 0.8324, 0.0544], ["Ga", 0.0002, 0.335, 0.0535], ["N", 0.0, 0.5, 0.0675], ["N", 0.1667, 0.8333, 0.0675], ["N", 0.0, 0.0, 0.0675], ["N", 0.1667, 0.3333, 0.0675], ["N", 0.3333, 0.6667, 0.0675], ["N", 0.3333, 0.1667, 0.0675], ["N", 0.5, 0.5, 0.0675], ["N", 0.6667, 0.8333, 0.0675], ["N", 0.5, 0.0, 0.0675], ["N", 0.6667, 0.3333, 0.0675], ["N", 0.8333, 0.6667, 0.0675], ["N", 0.8333, 0.1667, 0.0675], ["Ga", 0.0, 0.5, 0.1082], ["Ga", 0.1667, 0.8333, 0.1082], ["Ga", 0.0, 0.0, 0.1082], ["Ga", 0.1667, 0.3333, 0.1082], ["Ga", 0.3333, 0.6667, 0.1082], ["Ga", 0.3333, 0.1667, 0.1082], ["Ga", 0.5, 0.5, 0.1082], ["Ga", 0.6667, 0.8333, 0.1082], ["Ga", 0.5, 0.0, 0.1082], ["Ga", 0.6667, 0.3333, 0.1082], ["Ga", 0.8333, 0.6667, 0.1082], ["Ga", 0.8333, 0.1667, 0.1082], ["N", 0.1667, 0.6667, 0.1216], ["N", 0.3333, 1.0, 0.1216], ["N", 0.1667, 0.1667, 0.1216], ["N", 0.3333, 0.5, 0.1216], ["N", 0.5, 0.8333, 0.1216], ["N", 0.5, 0.3333, 0.1216], ["N", 0.6667, 0.6667, 0.1216], ["N", 0.8333, 1.0, 0.1216], ["N", 0.6667, 0.1667, 0.1216], ["N", 0.8333, 0.5, 0.1216], ["N", 0.0, 0.8333, 0.1216], ["N", 1.0, 0.3333, 0.1216], ["Ga", 0.1667, 0.6667, 0.1623], ["Ga", 0.3333, 1.0, 0.1623], ["Ga", 0.1667, 0.1667, 0.1623], ["Ga", 0.3333, 0.5, 0.1623], ["Ga", 0.5, 0.8333, 0.1623], ["Ga", 0.5, 0.3333, 0.1623], ["Ga", 0.6667, 0.6667, 0.1623], ["Ga", 0.8333, 1.0, 0.1623], ["Ga", 0.6667, 0.1667, 0.1623], ["Ga", 0.8333, 0.5, 0.1623], ["Ga", 0.0, 0.8333, 0.1623], ["Ga", 1.0, 0.3333, 0.1623], ["N", 0.0, 0.5, 0.1757], ["N", 0.1667, 0.8333, 0.1757], ["N", 0.0, 0.0, 0.1757], ["N", 0.1667, 0.3333, 0.1757], ["N", 0.3333, 0.6667, 0.1757], ["N", 0.3333, 0.1667, 0.1757], ["N", 0.5, 0.5, 0.1757], ["N", 0.6667, 0.8333, 0.1757], ["N", 0.5, 0.0, 0.1757], ["N", 0.6667, 0.3333, 0.1757], ["N", 0.8333, 0.6667, 0.1757], ["N", 0.8333, 0.1667, 0.1757], ["Ga", 0.0, 0.5, 0.2165], ["Ga", 0.1667, 0.8333, 0.2165], ["Ga", 0.0, 0.0, 0.2165], ["Ga", 0.1667, 0.3333, 0.2165], ["Ga", 0.3333, 0.6667, 0.2165], ["Ga", 0.3333, 0.1667, 0.2165], ["Ga", 0.5, 0.5, 0.2165], ["Ga", 0.6667, 0.8333, 0.2165], ["Ga", 0.5, 0.0, 0.2165], ["Ga", 0.6667, 0.3333, 0.2165], ["Ga", 0.8333, 0.6667, 0.2165], ["Ga", 0.8333, 0.1667, 0.2165], ["N", 0.1667, 0.6667, 0.2298], ["N", 0.3333, 1.0, 0.2298], ["N", 0.1667, 0.1667, 0.2298], ["N", 0.3333, 0.5, 0.2298], ["N", 0.5, 0.8333, 0.2298], ["N", 0.5, 0.3333, 0.2298], ["N", 0.6667, 0.6667, 0.2298], ["N", 0.8333, 1.0, 0.2298], ["N", 0.6667, 0.1667, 0.2298], ["N", 0.8333, 0.5, 0.2298], ["N", 0.0, 0.8333, 0.2298], ["N", 1.0, 0.3333, 0.2298], ["H", 0.3333, 1.0, 0.251], ["H", 0.1667, 0.1667, 0.251], ["H", 0.3333, 0.5, 0.251], ["H", 0.5, 0.8333, 0.251], ["H", 0.6667, 0.6667, 0.251], ["H", 0.6667, 0.1667, 0.251], ["H", 0.8333, 0.5, 0.251], ["H", 0.0, 0.8333, 0.251], ["H", 1.0, 0.3333, 0.251], ["Be", 0.5638, 0.5042, 0.9052], ["O", 0.0067, 0.1489, 0.6639], ["O", 0.6204, 0.6607, 0.8374], ["Ga", 0.2064, 0.6933, 0.9437], ["O", 0.3351, 0.6629, 0.6218], ["Ga", 0.663, 0.6798, 0.951], ["N", 0.2649, 0.7607, 0.6734], ["O", 0.9868, 0.5725, 0.7421], ["N", 0.7146, 0.2173, 0.8608], ["O", 0.7726, 0.3285, 0.7049], ["Ga", 0.5395, 0.28, 0.776], ["Ga", 0.6399, 0.3932, 0.7015], ["Ga", 0.3286, 0.1578, 0.8201], ["O", 0.1313, 0.4085, 0.8216], ["O", 0.4442, 0.9802, 0.8816], ["O", 0.1788, 0.3042, 0.621], ["O", 0.8409, 0.2517, 0.7558], ["O", 0.3524, 0.142, 0.7765], ["Ga", 0.999, 0.7933, 0.8869], ["O", 0.8868, 0.5847, 0.8972], ["Ga", 0.7482, 0.0053, 0.8029], ["O", 0.1895, 0.4824, 0.7701], ["O", 0.3187, 0.153, 0.8642], ["N", 0.0206, 0.224, 0.8664], ["O", 0.8393, 0.1706, 0.6227], ["O", 0.8088, 0.6761, 0.6234], ["O", 0.7723, 0.715, 0.73], ["Ga", 0.3383, 0.4701, 0.9465], ["O", 0.9976, 0.975, 0.6215], ["O", 0.3032, 0.2923, 0.6664], ["Be", 0.3594, 0.7079, 0.6915], ["Ga", 0.9406, 0.7207, 0.7445], ["N", 0.2458, 0.3936, 0.7193], ["Ga", 0.7835, 0.0745, 0.742], ["Ga", 0.9312, 0.8499, 0.7927], ["N", 0.3191, 0.7133, 0.8434], ["Ga", 0.2743, 0.4336, 0.6827], ["O", 0.6272, 0.3027, 0.9581], ["O", 0.2451, 0.6776, 0.9082], ["Ga", 0.8137, 0.7216, 0.6932], ["O", 0.0623, 0.8926, 0.7642], ["Ga", 0.7904, 0.4326, 0.8703], ["O", 0.0622, 0.1716, 0.7648], ["O", 0.1328, 0.4474, 0.6648], ["O", 0.0169, 0.565, 0.9573], ["Ga", 0.177, 0.8435, 0.6948], ["Be", 0.8089, 0.2711, 0.788], ["N", 0.3786, 0.4482, 0.8567], ["Ga", 0.6271, 0.0246, 0.8791], ["N", 0.5186, 0.2112, 0.6816], ["Ga", 0.8829, 0.5874, 0.8092], ["O", 0.1696, 0.7865, 0.6218], ["O", 0.566, 0.8147, 0.8739], ["Ga", 0.1338, 0.5717, 0.8333], ["O", 0.6421, 0.206, 0.7922], ["Ga", 0.5647, 0.4686, 0.8406], ["O", 0.3757, 0.8314, 0.778], ["O", 0.7243, 0.0597, 0.6751], ["Ga", 0.2322, 0.0272, 0.7501], ["O", 0.2222, 0.8506, 0.9621], ["O", 0.8048, 0.6464, 0.9633], ["Ga", 0.817, 0.3945, 0.7421], ["N", 0.8218, 0.6615, 0.7793], ["Ga", 0.4536, 0.651, 0.8535], ["N", 0.4867, 0.4947, 0.6256], ["Ga", 0.3103, 0.9063, 0.6453], ["Ga", 0.0681, 0.5468, 0.7739], ["O", 0.2127, 0.1226, 0.7199], ["Ga", 0.9567, 0.0688, 0.888], ["Ga", 0.1715, 0.987, 0.9413], ["O", 0.6794, 0.8477, 0.9637], ["O", 0.3525, 0.1967, 0.6225], ["O", 0.3353, 0.0717, 0.9168], ["O", 0.1818, 0.8714, 0.8755], ["Be", 0.3363, 0.3326, 0.6333], ["N", 0.6536, 0.8394, 0.626], ["Ga", 0.671, 0.0173, 0.6385], ["Ga", 0.5934, 0.1466, 0.8286], ["Ga", 0.8096, 0.7954, 0.8425], ["O", 0.8561, 0.9327, 0.8153], ["O", 0.7513, 0.5011, 0.8383], ["Ga", 0.1885, 0.3158, 0.8471], ["Ga", 0.8243, 0.8442, 0.6367], ["O", 0.0327, 0.0033, 0.9652], ["Ga", 0.3286, 0.1603, 0.6893], ["O", 0.1973, 0.2135, 0.8163], ["O", 0.7188, 0.9422, 0.7679], ["Ga", 0.0215, 0.2998, 0.6403], ["N", 0.6938, 0.5456, 0.6784], ["Ga", 0.4853, 0.6589, 0.6387], ["O", 0.597, 0.0269, 0.7273], ["Ga", 0.6421, 0.142, 0.6963], ["Ga", 0.1194, 0.0814, 0.6503], ["Ga", 0.0323, 0.1552, 0.9485], ["O", 0.1759, 0.326, 0.9625], ["N", 0.6398, 0.4006, 0.7448], ["O", 0.8445, 0.8813, 0.6743], ["N", 0.8829, 0.8727, 0.8776], ["Ga", 0.7052, 0.8201, 0.8966], ["O", 0.5016, 0.3252, 0.8139], ["Ga", 0.2999, 0.7941, 0.8787], ["Ga", 0.3982, 0.8654, 0.8146], ["O", 0.5946, 0.9697, 0.8252], ["Be", 0.3223, 0.0302, 0.8836], ["O", 0.4185, 0.6238, 0.6752], ["O", 0.3961, 0.033, 0.8251], ["O", 0.0326, 0.8145, 0.9253], ["O", 0.5016, 0.5316, 0.9667], ["Be", 0.8744, 0.0494, 0.6836], ["N", 0.752, 0.0116, 0.9068], ["O", 0.8667, 0.15, 0.9613], ["O", 0.0232, 0.473, 0.6225], ["N", 0.4999, 0.0242, 0.6282], ["O", 0.9978, 0.7683, 0.7063], ["O", 0.0927, 0.6585, 0.8046], ["O", 0.4018, 0.4101, 0.9167], ["Ga", 0.9137, 0.6278, 0.9359], ["O", 0.3202, 0.1362, 0.9648], ["O", 0.659, 0.3546, 0.6242], ["O", 0.5835, 0.4141, 0.8815], ["N", 0.6537, 0.6575, 0.9142], ["Ga", 0.4273, 0.8799, 0.7425], ["O", 0.8635, 0.1973, 0.8096], ["O", 0.9144, 0.0977, 0.7152], ["O", 0.4848, 0.5589, 0.764], ["N", 0.2195, 0.9962, 0.6668], ["Ga", 0.1039, 0.2151, 0.7282], ["Ga", 0.5104, 0.1972, 0.6406], ["O", 0.2931, 0.9268, 0.7273], ["O", 0.086, 0.1103, 0.9163], ["Ga", 0.1314, 0.3062, 0.7902], ["Ga", 0.6986, 0.0098, 0.9442], ["O", 0.9673, 0.4642, 0.8531], ["Ga", 0.472, 0.1452, 0.9454], ["Ga", 0.3396, 0.5424, 0.7437], ["O", 0.5402, 0.0171, 0.9583], ["Ga", 0.9048, 0.2698, 0.8467], ["Ga", 0.1715, 0.6132, 0.6439], ["O", 0.8843, 0.4353, 0.7894], ["O", 0.3087, 0.6184, 0.9611], ["Ga", 0.6593, 0.5138, 0.6407], ["Ga", 0.3782, 0.3127, 0.8836], ["O", 0.9509, 0.7695, 0.8276], ["Ga", 0.6546, 0.5851, 0.7569], ["O", 0.3761, 0.712, 0.7239]]}, "structure_after_r2scan": {"lattice_angstrom": [[9.567, 5.524, 0.0], [-9.567, 5.524, 0.0], [0.0, 0.0, 47.994]], "sites_fractional": [["Ga", 0.0006, 0.497, 0.585], ["Ga", 0.1618, 0.8264, 0.5846], ["Ga", 0.0002, 0.9998, 0.5833], ["Ga", 0.1684, 0.3329, 0.5829], ["Ga", 0.3274, 0.665, 0.5833], ["Ga", 0.3336, 0.1703, 0.5843], ["Ga", 0.4964, 0.5006, 0.5854], ["Ga", 0.6584, 0.8341, 0.5847], ["Ga", 0.4934, 0.0025, 0.587], ["Ga", 0.6658, 0.3368, 0.5848], ["Ga", 0.8297, 0.6666, 0.5836], ["Ga", 0.8336, 0.1682, 0.5839], ["N", 0.1623, 0.6627, 0.57], ["N", 0.3286, 0.9996, 0.5722], ["N", 0.166, 0.1641, 0.5704], ["N", 0.3326, 0.5012, 0.5703], ["N", 0.4946, 0.8373, 0.5717], ["N", 0.5005, 0.3364, 0.5707], ["N", 0.6627, 0.669, 0.5711], ["N", 0.83, 0.9984, 0.5714], ["N", 0.6634, 0.1673, 0.5724], ["N", 0.834, 0.5006, 0.572], ["N", 0.9981, 0.831, 0.571], ["N", 0.9997, 0.331, 0.5705], ["Ga", 0.166, 0.6659, 0.5301], ["Ga", 0.333, 0.9999, 0.5311], ["Ga", 0.1669, 0.1663, 0.5301], ["Ga", 0.3338, 0.5003, 0.5302], ["Ga", 0.4994, 0.8344, 0.5308], ["Ga", 0.5002, 0.3342, 0.5305], ["Ga", 0.6656, 0.6668, 0.5306], ["Ga", 0.8327, 0.9996, 0.5306], ["Ga", 0.6656, 0.1665, 0.5311], ["Ga", 0.8337, 0.5, 0.5309], ["Ga", 0.0001, 0.8328, 0.5305], ["Ga", 0.0002, 0.3333, 0.5303], ["N", 0.0, 0.5, 0.5172], ["N", 0.1667, 0.8333, 0.5172], ["N", 0.0, 0.0, 0.5172], ["N", 0.1667, 0.3333, 0.5172], ["N", 0.3333, 0.6667, 0.5172], ["N", 0.3333, 0.1667, 0.5172], ["N", 0.5, 0.5, 0.5172], ["N", 0.6667, 0.8333, 0.5172], ["N", 0.5, 0.0, 0.5172], ["N", 0.6667, 0.3333, 0.5172], ["N", 0.8333, 0.6667, 0.5172], ["N", 0.8333, 0.1667, 0.5172], ["Ga", 0.0, 0.5, 0.4764], ["Ga", 0.1667, 0.8333, 0.4764], ["Ga", 0.0, 0.0, 0.4764], ["Ga", 0.1667, 0.3333, 0.4764], ["Ga", 0.3333, 0.6667, 0.4764], ["Ga", 0.3333, 0.1667, 0.4764], ["Ga", 0.5, 0.5, 0.4764], ["Ga", 0.6667, 0.8333, 0.4764], ["Ga", 0.5, 0.0, 0.4764], ["Ga", 0.6667, 0.3333, 0.4764], ["Ga", 0.8333, 0.6667, 0.4764], ["Ga", 0.8333, 0.1667, 0.4764], ["N", 0.1667, 0.6667, 0.463], ["N", 0.3333, 1.0, 0.463], ["N", 0.1667, 0.1667, 0.463], ["N", 0.3333, 0.5, 0.463], ["N", 0.5, 0.8333, 0.463], ["N", 0.5, 0.3333, 0.463], ["N", 0.6667, 0.6667, 0.463], ["N", 0.8333, 1.0, 0.463], ["N", 0.6667, 0.1667, 0.463], ["N", 0.8333, 0.5, 0.463], ["N", 0.0, 0.8333, 0.463], ["N", 1.0, 0.3333, 0.463], ["Ga", 0.1667, 0.6667, 0.4223], ["Ga", 0.3333, 1.0, 0.4223], ["Ga", 0.1667, 0.1667, 0.4223], ["Ga", 0.3333, 0.5, 0.4223], ["Ga", 0.5, 0.8333, 0.4223], ["Ga", 0.5, 0.3333, 0.4223], ["Ga", 0.6667, 0.6667, 0.4223], ["Ga", 0.8333, 1.0, 0.4223], ["Ga", 0.6667, 0.1667, 0.4223], ["Ga", 0.8333, 0.5, 0.4223], ["Ga", 0.0, 0.8333, 0.4223], ["Ga", 1.0, 0.3333, 0.4223], ["N", 0.0, 0.5, 0.4089], ["N", 0.1667, 0.8333, 0.4089], ["N", 0.0, 0.0, 0.4089], ["N", 0.1667, 0.3333, 0.4089], ["N", 0.3333, 0.6667, 0.4089], ["N", 0.3333, 0.1667, 0.4089], ["N", 0.5, 0.5, 0.4089], ["N", 0.6667, 0.8333, 0.4089], ["N", 0.5, 0.0, 0.4089], ["N", 0.6667, 0.3333, 0.4089], ["N", 0.8333, 0.6667, 0.4089], ["N", 0.8333, 0.1667, 0.4089], ["Ga", 0.0, 0.5, 0.3681], ["Ga", 0.1667, 0.8333, 0.3681], ["Ga", 0.0, 0.0, 0.3681], ["Ga", 0.1667, 0.3333, 0.3681], ["Ga", 0.3333, 0.6667, 0.3681], ["Ga", 0.3333, 0.1667, 0.3681], ["Ga", 0.5, 0.5, 0.3681], ["Ga", 0.6667, 0.8333, 0.3681], ["Ga", 0.5, 0.0, 0.3681], ["Ga", 0.6667, 0.3333, 0.3681], ["Ga", 0.8333, 0.6667, 0.3681], ["Ga", 0.8333, 0.1667, 0.3681], ["N", 0.1667, 0.6667, 0.3548], ["N", 0.3333, 1.0, 0.3548], ["N", 0.1667, 0.1667, 0.3548], ["N", 0.3333, 0.5, 0.3548], ["N", 0.5, 0.8333, 0.3548], ["N", 0.5, 0.3333, 0.3548], ["N", 0.6667, 0.6667, 0.3548], ["N", 0.8333, 1.0, 0.3548], ["N", 0.6667, 0.1667, 0.3548], ["N", 0.8333, 0.5, 0.3548], ["N", 0.0, 0.8333, 0.3548], ["N", 1.0, 0.3333, 0.3548], ["H", 0.3333, 1.0, 0.3336], ["H", 0.1667, 0.1667, 0.3336], ["H", 0.3333, 0.5, 0.3336], ["H", 0.5, 0.8333, 0.3336], ["H", 0.6667, 0.6667, 0.3336], ["H", 0.6667, 0.1667, 0.3336], ["H", 0.8333, 0.5, 0.3336], ["H", 0.0, 0.8333, 0.3336], ["H", 1.0, 0.3333, 0.3336], ["Ga", 0.0013, 0.5094, 0.9964], ["Ga", 0.1774, 0.8373, 0.9998], ["Ga", 0.0043, 0.9976, 0.0024], ["Ga", 0.1693, 0.3347, 0.0018], ["Ga", 0.3343, 0.6613, 0.9997], ["Ga", 0.332, 0.166, 0.0023], ["Ga", 0.5024, 0.501, 0.0038], ["Ga", 0.6709, 0.8392, 0.0024], ["Ga", 0.5045, 0.0009, 0.9982], ["Ga", 0.6609, 0.3285, 0.9959], ["Ga", 0.8348, 0.6653, 0.0012], ["Ga", 0.8407, 0.1698, 0.0001], ["N", 0.1691, 0.6661, 0.0126], ["N", 0.3414, 0.0018, 0.0142], ["N", 0.1673, 0.1686, 0.0152], ["N", 0.3335, 0.4992, 0.015], ["N", 0.4985, 0.8323, 0.0126], ["N", 0.5019, 0.3333, 0.0138], ["N", 0.6715, 0.6715, 0.0145], ["N", 0.8391, 0.0034, 0.0146], ["N", 0.6714, 0.1675, 0.012], ["N", 0.8304, 0.4943, 0.0116], ["N", 0.0054, 0.8298, 0.0134], ["N", 0.0032, 0.342, 0.0117], ["Ga", 0.1664, 0.6661, 0.0534], ["Ga", 0.3348, 0.9997, 0.0542], ["Ga", 0.1671, 0.1673, 0.055], ["Ga", 0.3328, 0.5001, 0.055], ["Ga", 0.4988, 0.8336, 0.0538], ["Ga", 0.501, 0.3328, 0.0542], ["Ga", 0.6679, 0.6678, 0.0548], ["Ga", 0.8343, 0.001, 0.0547], ["Ga", 0.6668, 0.167, 0.0531], ["Ga", 0.8326, 0.4977, 0.053], ["Ga", 0.0011, 0.8325, 0.0542], ["Ga", 0.0001, 0.3353, 0.0534], ["N", 0.0, 0.5, 0.0675], ["N", 0.1667, 0.8333, 0.0675], ["N", 0.0, 0.0, 0.0675], ["N", 0.1667, 0.3333, 0.0675], ["N", 0.3333, 0.6667, 0.0675], ["N", 0.3333, 0.1667, 0.0675], ["N", 0.5, 0.5, 0.0675], ["N", 0.6667, 0.8333, 0.0675], ["N", 0.5, 0.0, 0.0675], ["N", 0.6667, 0.3333, 0.0675], ["N", 0.8333, 0.6667, 0.0675], ["N", 0.8333, 0.1667, 0.0675], ["Ga", 0.0, 0.5, 0.1082], ["Ga", 0.1667, 0.8333, 0.1082], ["Ga", 0.0, 0.0, 0.1082], ["Ga", 0.1667, 0.3333, 0.1082], ["Ga", 0.3333, 0.6667, 0.1082], ["Ga", 0.3333, 0.1667, 0.1082], ["Ga", 0.5, 0.5, 0.1082], ["Ga", 0.6667, 0.8333, 0.1082], ["Ga", 0.5, 0.0, 0.1082], ["Ga", 0.6667, 0.3333, 0.1082], ["Ga", 0.8333, 0.6667, 0.1082], ["Ga", 0.8333, 0.1667, 0.1082], ["N", 0.1667, 0.6667, 0.1216], ["N", 0.3333, 1.0, 0.1216], ["N", 0.1667, 0.1667, 0.1216], ["N", 0.3333, 0.5, 0.1216], ["N", 0.5, 0.8333, 0.1216], ["N", 0.5, 0.3333, 0.1216], ["N", 0.6667, 0.6667, 0.1216], ["N", 0.8333, 1.0, 0.1216], ["N", 0.6667, 0.1667, 0.1216], ["N", 0.8333, 0.5, 0.1216], ["N", 0.0, 0.8333, 0.1216], ["N", 1.0, 0.3333, 0.1216], ["Ga", 0.1667, 0.6667, 0.1623], ["Ga", 0.3333, 1.0, 0.1623], ["Ga", 0.1667, 0.1667, 0.1623], ["Ga", 0.3333, 0.5, 0.1623], ["Ga", 0.5, 0.8333, 0.1623], ["Ga", 0.5, 0.3333, 0.1623], ["Ga", 0.6667, 0.6667, 0.1623], ["Ga", 0.8333, 1.0, 0.1623], ["Ga", 0.6667, 0.1667, 0.1623], ["Ga", 0.8333, 0.5, 0.1623], ["Ga", 0.0, 0.8333, 0.1623], ["Ga", 1.0, 0.3333, 0.1623], ["N", 0.0, 0.5, 0.1757], ["N", 0.1667, 0.8333, 0.1757], ["N", 0.0, 0.0, 0.1757], ["N", 0.1667, 0.3333, 0.1757], ["N", 0.3333, 0.6667, 0.1757], ["N", 0.3333, 0.1667, 0.1757], ["N", 0.5, 0.5, 0.1757], ["N", 0.6667, 0.8333, 0.1757], ["N", 0.5, 0.0, 0.1757], ["N", 0.6667, 0.3333, 0.1757], ["N", 0.8333, 0.6667, 0.1757], ["N", 0.8333, 0.1667, 0.1757], ["Ga", 0.0, 0.5, 0.2165], ["Ga", 0.1667, 0.8333, 0.2165], ["Ga", 0.0, 0.0, 0.2165], ["Ga", 0.1667, 0.3333, 0.2165], ["Ga", 0.3333, 0.6667, 0.2165], ["Ga", 0.3333, 0.1667, 0.2165], ["Ga", 0.5, 0.5, 0.2165], ["Ga", 0.6667, 0.8333, 0.2165], ["Ga", 0.5, 0.0, 0.2165], ["Ga", 0.6667, 0.3333, 0.2165], ["Ga", 0.8333, 0.6667, 0.2165], ["Ga", 0.8333, 0.1667, 0.2165], ["N", 0.1667, 0.6667, 0.2298], ["N", 0.3333, 1.0, 0.2298], ["N", 0.1667, 0.1667, 0.2298], ["N", 0.3333, 0.5, 0.2298], ["N", 0.5, 0.8333, 0.2298], ["N", 0.5, 0.3333, 0.2298], ["N", 0.6667, 0.6667, 0.2298], ["N", 0.8333, 1.0, 0.2298], ["N", 0.6667, 0.1667, 0.2298], ["N", 0.8333, 0.5, 0.2298], ["N", 0.0, 0.8333, 0.2298], ["N", 1.0, 0.3333, 0.2298], ["H", 0.3333, 1.0, 0.251], ["H", 0.1667, 0.1667, 0.251], ["H", 0.3333, 0.5, 0.251], ["H", 0.5, 0.8333, 0.251], ["H", 0.6667, 0.6667, 0.251], ["H", 0.6667, 0.1667, 0.251], ["H", 0.8333, 0.5, 0.251], ["H", 0.0, 0.8333, 0.251], ["H", 1.0, 0.3333, 0.251], ["Be", 0.5579, 0.5084, 0.9054], ["O", 0.9984, 0.1521, 0.665], ["O", 0.6119, 0.669, 0.8377], ["Ga", 0.2019, 0.6952, 0.9435], ["O", 0.3287, 0.6624, 0.6218], ["Ga", 0.6595, 0.6835, 0.9506], ["N", 0.2617, 0.7648, 0.6734], ["O", 0.977, 0.5744, 0.7432], ["N", 0.7042, 0.223, 0.8612], ["O", 0.7613, 0.3295, 0.7054], ["Ga", 0.5289, 0.2871, 0.7761], ["Ga", 0.627, 0.3919, 0.7017], ["Ga", 0.3189, 0.1639, 0.8196], ["O", 0.1195, 0.4138, 0.8225], ["O", 0.4362, 0.9864, 0.8815], ["O", 0.1796, 0.3132, 0.6207], ["O", 0.831, 0.2589, 0.757], ["O", 0.3413, 0.1489, 0.7763], ["Ga", 0.9905, 0.7995, 0.8869], ["O", 0.8778, 0.5911, 0.8973], ["Ga", 0.7383, 0.0107, 0.8032], ["O", 0.1815, 0.4881, 0.7713], ["O", 0.3118, 0.1583, 0.8643], ["N", 0.011, 0.231, 0.8672], ["O", 0.8371, 0.1709, 0.6227], ["O", 0.8015, 0.6664, 0.6221], ["O", 0.7668, 0.7145, 0.7286], ["Ga", 0.3363, 0.4754, 0.9461], ["O", 0.9807, 0.9704, 0.6214], ["O", 0.3133, 0.3113, 0.6673], ["Be", 0.3562, 0.7134, 0.6918], ["Ga", 0.9333, 0.7243, 0.7453], ["N", 0.2346, 0.404, 0.72], ["Ga", 0.7729, 0.0833, 0.743], ["Ga", 0.921, 0.8556, 0.7928], ["N", 0.3094, 0.7184, 0.8438], ["Ga", 0.2729, 0.4403, 0.6835], ["O", 0.6235, 0.305, 0.9583], ["O", 0.2402, 0.6827, 0.9082], ["Ga", 0.8179, 0.7113, 0.6926], ["O", 0.0526, 0.8991, 0.7643], ["Ga", 0.7776, 0.4371, 0.8703], ["O", 0.0551, 0.1775, 0.7657], ["O", 0.1296, 0.4502, 0.6649], ["O", 0.0128, 0.5679, 0.9574], ["Ga", 0.1765, 0.8456, 0.6961], ["Be", 0.7979, 0.2779, 0.7889], ["N", 0.3713, 0.4549, 0.857], ["Ga", 0.6193, 0.0313, 0.8793], ["N", 0.5054, 0.2095, 0.6816], ["Ga", 0.8728, 0.5938, 0.8096], ["O", 0.1655, 0.79, 0.6217], ["O", 0.5574, 0.8224, 0.8743], ["Ga", 0.1229, 0.5775, 0.8341], ["O", 0.6312, 0.2138, 0.7926], ["Ga", 0.5548, 0.4768, 0.8401], ["O", 0.3672, 0.8328, 0.7786], ["O", 0.7212, 0.0746, 0.6753], ["Ga", 0.2213, 0.0341, 0.7499], ["O", 0.2182, 0.8523, 0.9621], ["O", 0.8012, 0.6499, 0.9631], ["Ga", 0.8077, 0.3994, 0.7422], ["N", 0.8122, 0.6677, 0.7794], ["Ga", 0.4451, 0.6583, 0.8539], ["N", 0.4828, 0.4957, 0.6253], ["Ga", 0.3025, 0.9097, 0.6457], ["Ga", 0.0572, 0.5496, 0.7752], ["O", 0.2012, 0.1288, 0.7195], ["Ga", 0.948, 0.0751, 0.8883], ["Ga", 0.1682, 0.9904, 0.941], ["O", 0.678, 0.8521, 0.9637], ["O", 0.3551, 0.2019, 0.6226], ["O", 0.3311, 0.0771, 0.9169], ["O", 0.174, 0.8771, 0.8759], ["Be", 0.3281, 0.3292, 0.6341], ["N", 0.6452, 0.8383, 0.6263], ["Ga", 0.6683, 0.02, 0.6387], ["Ga", 0.5835, 0.151, 0.8288], ["Ga", 0.8017, 0.8033, 0.8427], ["O", 0.8473, 0.9396, 0.8155], ["O", 0.7398, 0.5067, 0.8384], ["Ga", 0.1791, 0.3228, 0.8478], ["Ga", 0.8077, 0.8286, 0.6346], ["O", 0.0308, 0.0082, 0.9649], ["Ga", 0.3141, 0.1661, 0.6877], ["O", 0.1882, 0.2208, 0.817], ["O", 0.7102, 0.9477, 0.7682], ["Ga", 0.0249, 0.3034, 0.6399], ["N", 0.6873, 0.5417, 0.6778], ["Ga", 0.477, 0.6562, 0.6389], ["O", 0.5876, 0.0307, 0.7276], ["Ga", 0.6267, 0.1448, 0.697], ["Ga", 0.0539, 0.0188, 0.6579], ["Ga", 0.0302, 0.1599, 0.9481], ["O", 0.1745, 0.3298, 0.9625], ["N", 0.63, 0.4052, 0.7445], ["O", 0.8723, 0.8689, 0.6706], ["N", 0.8751, 0.8794, 0.878], ["Ga", 0.697, 0.8258, 0.8964], ["O", 0.4892, 0.3343, 0.8134], ["Ga", 0.2928, 0.8004, 0.8787], ["Ga", 0.3869, 0.87, 0.8151], ["O", 0.5841, 0.9748, 0.8253], ["Be", 0.3152, 0.0361, 0.8833], ["O", 0.4156, 0.6301, 0.6756], ["O", 0.3857, 0.0385, 0.825], ["O", 0.027, 0.8198, 0.9254], ["O", 0.4987, 0.5357, 0.9667], ["Be", 0.873, 0.1059, 0.6852], ["N", 0.7462, 0.0183, 0.9068], ["O", 0.8644, 0.1527, 0.9615], ["O", 0.0207, 0.4749, 0.6223], ["N", 0.4955, 0.0248, 0.6286], ["O", 0.9968, 0.7643, 0.7074], ["O", 0.0839, 0.6653, 0.8054], ["O", 0.3977, 0.4115, 0.917], ["Ga", 0.9107, 0.6326, 0.9355], ["O", 0.3175, 0.1376, 0.9651], ["O", 0.6573, 0.353, 0.624], ["O", 0.5782, 0.4192, 0.882], ["N", 0.6418, 0.6626, 0.914], ["Ga", 0.4189, 0.8846, 0.7434], ["O", 0.8509, 0.2023, 0.8104], ["O", 0.9077, 0.1186, 0.7161], ["O", 0.4793, 0.5687, 0.7638], ["N", 0.2059, 0.9929, 0.6682], ["Ga", 0.0994, 0.2261, 0.7294], ["Ga", 0.5065, 0.1987, 0.6407], ["O", 0.2869, 0.9334, 0.7283], ["O", 0.0819, 0.1157, 0.9159], ["Ga", 0.1232, 0.3128, 0.791], ["Ga", 0.6956, 0.0136, 0.9442], ["O", 0.9569, 0.4706, 0.8541], ["Ga", 0.4679, 0.1483, 0.9452], ["Ga", 0.3308, 0.5506, 0.7445], ["O", 0.5374, 0.0203, 0.9585], ["Ga", 0.8951, 0.2769, 0.8473], ["Ga", 0.1667, 0.6152, 0.6444], ["O", 0.8747, 0.4412, 0.791], ["O", 0.3053, 0.6217, 0.9611], ["Ga", 0.6515, 0.5085, 0.6403], ["Ga", 0.3735, 0.3188, 0.8833], ["O", 0.9412, 0.7756, 0.8278], ["Ga", 0.6471, 0.5908, 0.7562], ["O", 0.3697, 0.7192, 0.7242]]}, "definitions": "The barrier for holes is the channel's valence edge less the insulator's, and that for electrons is the insulator's conduction edge less the channel's. By our own rule, the glass's valence edge passes over one filled level for every 20 anions, which in oxides usually puts it 0.2 to 0.7 eV under the highest, and with nitrogen can put it further. Its conduction edge passes over up to as many empty levels that are spread over fewer than ten atoms.", "run_times": ["r²SCAN and HSE06 on the channel's crystal (4 atoms): 11 s on 16 vCPUs (Intel Xeon).", "melt, quench and vibrations of the glass with PET-MAD, 6 runs (132 atoms): 1,112 to 2,345 s each on 4 vCPUs (AMD EPYC, Intel Xeon).", "r²SCAN relaxation of the glass in the DFT code, 6 runs (132 atoms): 238 to 666 s each on 16 vCPUs (AMD EPYC).", "levels of the glass in the DFT code, once with HSE06 and twice with dielectric-dependent PBE0, 6 runs (132 atoms): 430 to 1,389 s each on 16 vCPUs (AMD EPYC, Intel Xeon).", "melt and quench of the insulator on the channel with PET-MAD, 10 runs (313 atoms): 888 to 1,749 s each on 16 vCPUs (AMD EPYC, Intel Xeon).", "r²SCAN relaxation of the stack in the DFT code, 10 runs (403 atoms): 403 to 1,010 s each on 16 vCPUs (AMD EPYC, Intel Xeon)."]}